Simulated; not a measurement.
{"formula": "Rb2Y2PaS6", "space_group": "C2/m", "property": "band gap", "method": {"name": "HSE06, without phonons or spin–orbit coupling", "program": "dft", "known_error": "We have no test on such magnets, and in our tests on four magnetic dioxides of actinides HSE06 missed the measured gap by 0.3 eV on average."}, "notes": ["Spin–orbit coupling, which is left out, splits a partly filled f shell, and may change this gap markedly.", "Coordinates of k are in the reciprocal axes of the conventional cell.", "The remaining notes are on the crystal's structure and ground state.", "Few compounds of Pa have been made, so a missing competing phase is likelier than usual.", "A partly filled 5f shell has several states in r²SCAN, and a calculation can end in one that is up to 0.1 eV per atom above the lowest, with another gap and another ranking of the magnetic orders.", "r²SCAN puts the filled 5f levels of protactinium too high and the empty ones too low, so the real gap may be much wider than r²SCAN's.", "r²SCAN+rVV10 can choose the wrong magnetic order, or give one to a crystal that really has none."], "caution": "The crystal's structure or ground state is in some doubt; see the notes after the results.", "values": {"band_gap_eV": 1.99, "gap_type": "direct", "valence_top_at": "zone-boundary point k = (0, 1, 0)", "conduction_bottom_at": "zone-boundary point k = (0, 1, 0)", "least_direct_gap_eV": 1.99, "band_gap_with_spin_orbit_eV": null}, "structure": {"cell": {"a": 6.972, "b": 12.074, "c": 8.094, "beta": 106.84}, "sites": [["Rb", "4g", 0, 0.1681, 0], ["Y", "4h", 0, 0.3338, 0.5], ["Pa", "2c", 0, 0, 0.5], ["S", "4i", 0.267, 0, 0.3101], ["S", "8j", 0.2289, 0.1665, 0.6896]], "relaxed_in": "r²SCAN+rVV10", "starting_structure": "a calculated one from the Alexandria database"}, "ground_state": {"method": "r²SCAN+rVV10", "program": "dft", "energy_above_hull_meV_per_atom": 12, "band_gap_eV": 0.68, "band_gap_with_spin_orbit_eV": 0.54, "magnetic_order": "ferromagnetic", "kind_of_order_is_decided_in_this_method": false}, "notes_on_the_results": {"notes": ["Both edges belong to the majority spin.", "The conduction bands are as low at the zone-boundary point k = (0.5, 0.5, −0.5), to within 0.01 eV.", "HSE06 with spin–orbit coupling isn't set up here for magnets. The change that the coupling makes in r²SCAN+rVV10 would leave a gap of 1.86 eV, but what it does to this partly filled shell there needn't hold in HSE06.", "The remaining notes are on the crystal's structure and ground state.", "The ground state's moments on protactinium are the spins alone, without the orbital moments that spin–orbit coupling brings. The real moments on protactinium, and their order, may be quite different, or they may vanish.", "The magnetic order is undecided, since the lowest states are too close to rank with confidence."]}, "run_times": {"this_property": ["HSE06 single point with band energies, 2 runs (11 atoms, 3×3×3 k-mesh, bands at 5 k-points, spin-polarised): 2.1 to 2.8 min each on 16 vCPUs.", "PBEsol+U single point, 3 runs (11 atoms, 12 k-points, spin-polarised): 11 to 39 s each on 4 vCPUs (Intel Xeon), summing to 75 s.", "PBEsol+U search for the lowest filling of the orbitals (11 atoms, 12 k-points, spin-polarised, light settings): 20 s on 4 vCPUs (Intel Xeon).", "Together these used 86 vCPU-minutes."]}}